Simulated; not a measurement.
{"series": "Permittivity and gap: perovskite CaHfO₃, as a (hkl) film at +2% biaxial strain", "what_changes": "the film's plane", "about": "These values are gathered from the members' own records, and the series may have further members that aren't given here. A pair of members is compared in the methods that have both. The methods disagree on it if two put it in opposite orders, each by more than any stated margin, and it's otherwise too close to tell if one is within that margin. Signs are counted likewise. A percentage is null where the mean size is within the margin. Agreement between methods doesn't show that they're right.", "quantities": [{"quantity": "1000 over the static permittivity normal to the film", "methods_and_checks": ["DFT in VASP at 0 K, in small ordered cells, from structures that the learned potential PET-MAD proposed. Each functional has its own relaxations. A ferroelectric cell's permittivity is that of one frozen domain. So a dopant or strain that makes it more polar can lower it here, and yet raise it at room temperature, by bringing the Curie point nearer. No such permittivity has a check against measurements. Of the checks against measurements that bear on such cells, r²SCAN+rVV10 passed 2 and missed 1, as the members' records say."], "members": [{"member": "(001)", "r²SCAN+rVV10": 45.8, "PBEsol": 42.1, "LDA": 45.2}, {"member": "(110)", "r²SCAN+rVV10": 41.5, "PBEsol": 37.7, "LDA": 40.0}, {"member": "(111)", "r²SCAN+rVV10": 34.1, "PBEsol": 29.3, "LDA": 31.0}], "agreement": {"margin": 0.5, "all methods": {"on_each_member's_sign": {"agree": 3, "disagree": 0}, "on_each_pair's_order": {"agree": 3, "disagree": 0}}, "PBEsol against r²SCAN+rVV10": {"on_each_member's_sign": {"agree": 3, "disagree": 0}, "on_each_pair's_order": {"agree": 3, "disagree": 0}, "mean_difference": -4.1, "mean_absolute_difference_as_percent_of_the_mean_size": 10.1, "mean_absolute_difference_in_changes_between_members_as_percent_of_their_mean_size": 9.4}, "LDA against r²SCAN+rVV10": {"on_each_member's_sign": {"agree": 3, "disagree": 0}, "on_each_pair's_order": {"agree": 3, "disagree": 0}, "mean_difference": -1.73, "mean_absolute_difference_as_percent_of_the_mean_size": 4.3, "mean_absolute_difference_in_changes_between_members_as_percent_of_their_mean_size": 21.4}}}, {"quantity": "1000 over the mean static permittivity", "methods_and_checks": ["DFT in VASP at 0 K, in small ordered cells, from structures that the learned potential PET-MAD proposed. Each functional has its own relaxations. A ferroelectric cell's permittivity is that of one frozen domain. So a dopant or strain that makes it more polar can lower it here, and yet raise it at room temperature, by bringing the Curie point nearer. No such permittivity has a check against measurements. Of the checks against measurements that bear on such cells, r²SCAN+rVV10 passed 2 and missed 1, as the members' records say."], "members": [{"member": "(001)", "r²SCAN+rVV10": 27.4, "PBEsol": 23.0, "LDA": 24.8}, {"member": "(110)", "r²SCAN+rVV10": 31.1, "PBEsol": 26.7, "LDA": 28.4}, {"member": "(111)", "r²SCAN+rVV10": 32.6, "PBEsol": 28.4, "LDA": 30.6}], "agreement": {"margin": 0.4, "all methods": {"on_each_member's_sign": {"agree": 3, "disagree": 0}, "on_each_pair's_order": {"agree": 3, "disagree": 0}}, "PBEsol against r²SCAN+rVV10": {"on_each_member's_sign": {"agree": 3, "disagree": 0}, "on_each_pair's_order": {"agree": 3, "disagree": 0}, "mean_difference": -4.33, "mean_absolute_difference_as_percent_of_the_mean_size": 14.3, "mean_absolute_difference_in_changes_between_members_as_percent_of_their_mean_size": 3.8}, "LDA against r²SCAN+rVV10": {"on_each_member's_sign": {"agree": 3, "disagree": 0}, "on_each_pair's_order": {"agree": 3, "disagree": 0}, "mean_difference": -2.43, "mean_absolute_difference_as_percent_of_the_mean_size": 8.0, "mean_absolute_difference_in_changes_between_members_as_percent_of_their_mean_size": 13.5}}}, {"quantity": "the permittivity between fields of ±1 MV/cm normal to the film", "methods_and_checks": ["DFT in VASP at 0 K, in small ordered cells, from structures that the learned potential PET-MAD proposed. Each functional has its own relaxations. For such cells it has no check against measurements."], "members": [{"member": "(001)", "r²SCAN+rVV10": 21.8, "PBEsol": 23.7, "LDA": 22.1}, {"member": "(110)", "r²SCAN+rVV10": 24.0, "PBEsol": 26.5, "LDA": 25.0}, {"member": "(111)", "r²SCAN+rVV10": 29.5, "PBEsol": 34.1, "LDA": 32.3}], "agreement": {"margin": 0.9, "all methods": {"on_each_member's_sign": {"agree": 3, "disagree": 0}, "on_each_pair's_order": {"agree": 3, "disagree": 0}}, "PBEsol against r²SCAN+rVV10": {"on_each_member's_sign": {"agree": 3, "disagree": 0}, "on_each_pair's_order": {"agree": 3, "disagree": 0}, "mean_difference": 3.0, "mean_absolute_difference_as_percent_of_the_mean_size": 12.0, "mean_absolute_difference_in_changes_between_members_as_percent_of_their_mean_size": 35.1}, "LDA against r²SCAN+rVV10": {"on_each_member's_sign": {"agree": 3, "disagree": 0}, "on_each_pair's_order": {"agree": 3, "disagree": 0}, "mean_difference": 1.37, "mean_absolute_difference_as_percent_of_the_mean_size": 5.4, "mean_absolute_difference_in_changes_between_members_as_percent_of_their_mean_size": 32.5}}}, {"quantity": "the gap, in eV", "methods_and_checks": ["DFT in VASP at 0 K, in small ordered cells, from structures that the learned potential PET-MAD proposed. Each functional has its own relaxations, but for the hybrids and any G₀W₀, which are on the r²SCAN+rVV10 structures. Of the checks against measurements that bear on such cells, HSE06 passed 1 and missed none, as the members' records say."], "members": [{"member": "(001)", "r²SCAN+rVV10": 4.96, "PBEsol": 4.37, "LDA": 4.35, "HSE06": 6.1, "dielectric-dependent hybrid": 6.62}, {"member": "(110)", "r²SCAN+rVV10": 5.1, "PBEsol": 4.5, "LDA": 4.48, "HSE06": 6.21, "dielectric-dependent hybrid": 6.73}, {"member": "(111)", "r²SCAN+rVV10": 5.0, "PBEsol": 4.41, "LDA": 4.38, "HSE06": 6.12, "dielectric-dependent hybrid": 6.64}], "agreement": {"margin": 0.02, "all methods": {"on_each_member's_sign": {"agree": 3, "disagree": 0}, "on_each_pair's_order": {"agree": 2, "disagree": 0, "too_close_to_tell": 1}}, "PBEsol against r²SCAN+rVV10": {"on_each_member's_sign": {"agree": 3, "disagree": 0}, "on_each_pair's_order": {"agree": 3, "disagree": 0}, "mean_difference": -0.593, "mean_absolute_difference_as_percent_of_the_mean_size": 11.8, "mean_absolute_difference_in_changes_between_members_as_percent_of_their_mean_size": 7.1}, "LDA against r²SCAN+rVV10": {"on_each_member's_sign": {"agree": 3, "disagree": 0}, "on_each_pair's_order": {"agree": 3, "disagree": 0}, "mean_difference": -0.617, "mean_absolute_difference_as_percent_of_the_mean_size": 12.3, "mean_absolute_difference_in_changes_between_members_as_percent_of_their_mean_size": 7.1}, "HSE06 against r²SCAN+rVV10": {"on_each_member's_sign": {"agree": 3, "disagree": 0}, "on_each_pair's_order": {"agree": 2, "disagree": 0, "too_close_to_tell": 1}, "mean_difference": 1.12, "mean_absolute_difference_as_percent_of_the_mean_size": 22.4, "mean_absolute_difference_in_changes_between_members_as_percent_of_their_mean_size": 21.4}, "dielectric-dependent hybrid against r²SCAN+rVV10": {"on_each_member's_sign": {"agree": 3, "disagree": 0}, "on_each_pair's_order": {"agree": 2, "disagree": 0, "too_close_to_tell": 1}, "mean_difference": 1.64, "mean_absolute_difference_as_percent_of_the_mean_size": 32.7, "mean_absolute_difference_in_changes_between_members_as_percent_of_their_mean_size": 21.4}}}]}